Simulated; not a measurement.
{"film": "amorphous In–Ga–Zn oxide (In:Ga:Zn = 2:1:1)", "defect": "one added H", "series": "Added H atoms in amorphous In–Ga–Zn oxide (In:Ga:Zn = 2:1:1), from site to site", "method": "Plane-wave PAW DFT in our DFT code, at the one k-point (¼, ¼, ¼) and at the film's own fixed lattice. r²SCAN found the structures, with the middle of a smooth cutoff at 330 eV in the searches and then at 540 eV. HSE06, DD-PBE0 and HISS are single points at those structures, at 510 eV. DD-PBE0 has 1/ε∞ = 0.267 of exact exchange, by the film's calculated ε∞, and HISS is a double range-separated hybrid. An even number of electrons was relaxed without spin, and then tested for a lower magnetic state in r²SCAN, but in the hybrids only at saddles with a narrow gap. \"HSE06, relaxed\" is no single point, but has each structure converged again in HSE06. At each charge DFT relaxed starting structures about the site, and for a full shell that stayed there a learned potential proposed more. The lowest form at the site was taken, which needn't be the lowest in the cell. Where hops were searched, it then settled, step by step, into any lower minimum that it reaches with its electrons kept, either over less than 0.2 eV or, if that minimum is no hop away, by a way no higher than its lowest hop. Values are for the settled form unless they say otherwise. H was searched throughout one sphere, of radius 3.5 Å about an O, so its forms lie at different places. At +1 it's a hydroxyl. At −1 it was searched as H⁻ on metal, and separately as a hydroxyl beside two electrons that metals trap within 4.2 Å of the H, and a level takes the lower of those in each method unless it says otherwise. That second search mostly began by drawing two metals together as the O between them made way. It had no learned potential, hops or settling, so how fast its form arises is unknown, and charge 0 wasn't started from it. A hop moves an O or H by over 1.5 Å to another site, or changes what an H is bonded to. It keeps any trapped electrons at every minimum and saddle on its way, and in r²SCAN has a barrier back of at least 0.15 eV. Its barrier is r²SCAN's highest saddle over the start, with no zero-point energy or correction for images. Where it has several, those within 0.1 eV of that one were tested too, and some lower ones, as where its prefactor is large. Its rate adds the waiting time over any of them that lengthens the wait by a quarter or more in some method. An untested one may still be the slowest. A rate is along that one way, and counts no time in any minimum but the start. A hop's end may fall further. A single hop may be undone, so these aren't the activation energies of diffusion. Climbing-image nudged elastic bands (NEBs) ran towards the likeliest neighbouring minima. A saddle was sought at each hump, and any that converged was relaxed down both sides, until saddles, or NEBs with no hump, joined the two ends, or a few rounds had run. The lowest hops found are given, with each sort of end in turn. Rates are from harmonic transition-state theory with quantum modes and no thermal expansion, times Skodje and Truhlar's tunnelling factor for a parabolic barrier. A prefactor is one saddle's rate divided by exp(−barrier/kT), so it includes the zero-point energy, which the barrier leaves out. Every method's rate has r²SCAN's prefactor, in which any other mode within 15 cm⁻¹ of zero counts as 15. The modes are the whole cell's, at the lower cutoff. Structures and charges are r²SCAN's. In, Ga and Zn count as bonded to O within 2.65, 2.35 and 2.5 Å, and to H within 2.45, 2.2 and 2.25. A bond to O is broken or made if it passes that by 0.15 Å on both sides. Coordinates are in Å from the O, the vacant site, the H or the middle of two H.", "film's_making": "The film is modelled by 8 cubic, periodic and stoichiometric cells of 171 atoms, with no surface and no hydrogen of their own. A learned potential cooled each from a melt, at 10 K/ps from 1,900 to 700 K, at no pressure. r²SCAN relaxed the cells to zero pressure, though a cube keeps a shear stress of about 1 GPa, and aged them: it put a vacancy (neutral, and +2) or a proton at each O, or a hydride beside each metal atom, relaxed, undid that and relaxed again, and kept any form that was over 0.04 eV lower with no O–O or metal–metal bond. A wider search can still find lower ones. A sputtered or ALD film isn't made so, and its structure may differ.", "known_errors": "At 34 sites r²SCAN's search was repeated with twice the effort and another seed. Of their 50 lowest barriers, 37 stayed within 0.05 eV. The rest moved by a median of 24%, and three several-fold, mostly as the defect began in another form. At the full cutoff and with opposite finite differences, 12 hops' r²SCAN prefactors moved by 0.08 of a decade (root mean square; 20%), but the harmonic approximation itself wasn't tested. Converged again in cells eight times as large, in r²SCAN at the lower cutoff, 61 barriers moved by 0.10 eV (root mean square; 12% of their mean), and most where the defect rearranges the film widely. Nine more had saddles whose filled level lay over r²SCAN's conduction edge or within 0.3 eV of it, and at least four of those ionised. Even with their electrons kept at the defect, the nine fell by 25% on average (17% in HSE06 at those structures), and two by over 75%. At the same structures, 31 r²SCAN barriers differed in VASP by 0.05 eV (root mean square; 6%). Against the RPA at the same structures, 36 barriers of defects with H were on average 12% lower in r²SCAN, and 7 to 8% in HSE06 and DD-PBE0, while HISS's scattered by 12%. For 24 of bare vacancies, the root mean square difference was 5% in HSE06 and DD-PBE0, 10% in r²SCAN and 14% in HISS. ", "lab_check": "We found no measurement of single hops in a film, or of H⁻'s, so only H⁺'s long-range diffusion was tested. For H⁺ in crystalline In₂O₃, HSE06's diffusivity at 450 °C was 6 times the measured one, within our bar of 30 times, but its activation energy was 44% (0.21 eV) too high, which misses our bar of 25%. In amorphous InGaZnO₄, HSE06's diffusivity (a geometric mean of eight cells) was off from four measured ones by a factor of 12 (from the logarithms' root mean square), within the bar of 30, being about 12 times too low at 100 °C and 19 times too high at 400. Its activation energy was 54% (0.44 eV) over the slope through those four, which misses the bar of 25%, and the other methods' were 46 to 68% over. The search was widened after the first comparison, in which HSE06 had a factor of 14 and 61%. The four are from one study, by way of a later paper's figure, of films rich in H whose ratio we took to be 1:1:1, and don't lie on one line: deuterium's slope up to 200 °C is 0.89 eV, and H's from 300 °C is 1.29. In crystalline ZnO, where we set no bar as measured slopes disagree, HSE06's diffusivity at 300 °C was about 85 times two measured ones, which traps may lower. Models of films' anneals and transistors' drift that were built on like calculations have missed their tests against measurements.", "cell": {"atoms": "In36 Ga18 Zn18 O99", "side_Å": 13.0, "film's_density_g/cm³": 6.1}, "site": "cell 6, site 140, an O that was chosen at random, apart from its cell's others", "charges": [{"charge": "+1", "start": {"hydrogen_is": "a hydroxyl", "hydrogen": [{"nearest_O_Å": 0.973, "next_O_Å": 2.35, "between_those_O_Å": 2.92, "nearest_O's_metals": "Ga at 1.94 Å (4 O), Zn at 2.19 Å (5 O), Zn at 2.31 Å (4 O)", "Bader_charge_e": 0.6}]}, "search": "17 relaxations at neighbouring places, 35 NEBs and 41 saddles", "hops": [{"hop": "the proton moves to another O", "saddles_on_the_way": 2, "at_the_highest": "H turns on its O", "H_moves_Å": [2.85], "film's_change": {"furthest_move": "In by 0.67 Å", "move_over_0.5_Å": "1 In", "bonds_broken": "1 In–O", "bonds_made": "1 Zn–O"}, "saddle": {"its_unstable_mode_moves_most": "H", "hydrogen": [{"nearest_O_Å": 0.967, "next_O_Å": 2.51, "between_those_O_Å": 3.45, "nearest_O's_metals": "Ga at 1.90 Å (4 O), Zn at 2.14 Å (4 O), Zn at 2.39 Å (4 O)", "Bader_charge_e": 0.57}], "atoms_within_3.5_Å_of_the_moving_H_xyz": "H 0.00 0.00 0.00; O -0.37 0.50 0.74; Ga -1.86 1.43 0.00; Zn -0.03 -1.61 1.80; O 0.69 -0.73 -2.30; O -2.05 -1.49 0.00; In 1.46 1.14 -1.96; O -1.69 1.08 -1.85; O 2.78 0.65 -0.09; Zn -0.50 0.88 2.84; Ga 2.89 -1.10 0.47; O 1.94 -1.49 1.96; O 1.30 2.79 -0.80; In -2.38 -0.89 -1.96; O -0.10 -3.32 0.96", "imaginary_wavenumber_cm⁻¹": 195}, "end": {"hydrogen_is": "a hydroxyl", "hydrogen": [{"nearest_O_Å": 1.018, "next_O_Å": 1.55, "between_those_O_Å": 2.54, "nearest_O's_metals": "In at 2.11 Å (6 O), In at 2.12 Å (4 O), Zn at 2.15 Å (5 O)", "Bader_charge_e": 0.62}]}, "end_over_the_start_eV": {"r²SCAN": 0.09, "HSE06": -0.04, "DD-PBE0": -0.06, "HISS": -0.21, "HSE06, relaxed": -0.03}, "barrier_eV": {"r²SCAN": 0.51, "HSE06": 0.43, "DD-PBE0": 0.42, "HISS": 0.36, "HSE06, relaxed": 0.42}, "barrier's_range_across_methods": {"eV": 0.15, "percent_of_their_mean": 36}, "zero-point_change_eV": 0.0, "rates": {"100 °C": {"prefactor_THz": 1.5, "log10_of_the_rate_per_second": {"r²SCAN": 5.2, "HSE06": 6.3, "DD-PBE0": 6.4, "HISS": 7.3, "HSE06, relaxed": 6.5}, "range_in_decades": 2.1, "H's_rate_over_D's": 1.3}, "250 °C": {"prefactor_THz": 1.6, "log10_of_the_rate_per_second": {"r²SCAN": 7.2, "HSE06": 8.0, "DD-PBE0": 8.1, "HISS": 8.7, "HSE06, relaxed": 8.1}, "range_in_decades": 1.5, "H's_rate_over_D's": 1.2}, "400 °C": {"prefactor_THz": 1.6, "log10_of_the_rate_per_second": {"r²SCAN": 8.4, "HSE06": 9.0, "DD-PBE0": 9.0, "HISS": 9.5, "HSE06, relaxed": 9.0}, "range_in_decades": 1.1, "H's_rate_over_D's": 1.2}}}, {"hop": "the proton moves to another O", "saddles_on_the_way": 1, "H_moves_Å": [1.7], "film's_change": {"furthest_move": "In by 0.65 Å", "move_over_0.5_Å": "1 In", "bonds_broken": "1 In–O", "bonds_made": "1 Zn–O"}, "saddle": {"its_unstable_mode_moves_most": "H", "hydrogen": [{"nearest_O_Å": 1.184, "next_O_Å": 1.31, "between_those_O_Å": 2.45, "nearest_O's_metals": "Zn at 2.01 Å (3 O), In at 2.13 Å (5 O), In at 2.24 Å (6 O)", "Bader_charge_e": 0.62}], "atoms_within_3.5_Å_of_the_moving_H_xyz": "H 0.00 0.00 0.00; O 0.00 0.66 0.99; O -0.44 -0.85 -0.89; Zn -1.34 -0.76 1.48; Ga -2.07 -0.14 -1.63; In -1.63 2.17 0.75; O -2.66 0.38 0.85; Zn -0.26 -2.90 -0.21; O 1.03 1.22 -2.57; O -1.94 1.69 -1.60; In 0.60 -0.74 -2.88; In 1.18 1.36 2.61; O -1.20 -2.57 1.51; O 2.56 -0.97 -1.86", "imaginary_wavenumber_cm⁻¹": 1008}, "end": {"hydrogen_is": "a hydroxyl", "hydrogen": [{"nearest_O_Å": 0.969, "next_O_Å": 2.48, "between_those_O_Å": 3.17, "nearest_O's_metals": "Zn at 1.97 Å (4 O), In at 2.13 Å (5 O), In at 2.32 Å (6 O)", "Bader_charge_e": 0.6}]}, "end_over_the_start_eV": {"r²SCAN": 0.22, "HSE06": 0.12, "DD-PBE0": 0.1, "HISS": -0.03, "HSE06, relaxed": 0.12}, "barrier_eV": {"r²SCAN": 0.59, "HSE06": 0.54, "DD-PBE0": 0.54, "HISS": 0.49, "HSE06, relaxed": 0.55}, "barrier's_range_across_methods": {"eV": 0.1, "percent_of_their_mean": 18}, "zero-point_change_eV": -0.09, "rates": {"100 °C": {"prefactor_THz": 30.0, "log10_of_the_rate_per_second": {"r²SCAN": 5.5, "HSE06": 6.2, "DD-PBE0": 6.2, "HISS": 6.8, "HSE06, relaxed": 6.0}, "range_in_decades": 1.3, "H's_rate_over_D's": 5.4}, "250 °C": {"prefactor_THz": 8.4, "log10_of_the_rate_per_second": {"r²SCAN": 7.2, "HSE06": 7.8, "DD-PBE0": 7.8, "HISS": 8.2, "HSE06, relaxed": 7.6}, "range_in_decades": 0.9, "H's_rate_over_D's": 3.2}, "400 °C": {"prefactor_THz": 4.4, "log10_of_the_rate_per_second": {"r²SCAN": 8.2, "HSE06": 8.6, "DD-PBE0": 8.6, "HISS": 9.0, "HSE06, relaxed": 8.5}, "range_in_decades": 0.7, "H's_rate_over_D's": 2.5}}}, {"hop": "the proton moves to another O", "saddles_on_the_way": 1, "H_moves_Å": [1.75], "film's_change": {"furthest_move": "In by 0.40 Å"}, "saddle": {"its_unstable_mode_moves_most": "H", "hydrogen": [{"nearest_O_Å": 1.201, "next_O_Å": 1.28, "between_those_O_Å": 2.46, "nearest_O's_metals": "Ga at 1.86 Å (4 O), In at 2.35 Å (5 O)", "Bader_charge_e": 0.61}], "atoms_within_3.5_Å_of_the_moving_H_xyz": "H 0.00 0.00 0.00; O 1.09 -0.08 -0.49; O -1.25 -0.13 0.28; In -0.33 0.41 -2.30; Ga 1.59 -1.82 -0.06; O 0.11 2.19 -1.38; Zn -1.33 -2.11 0.98; Zn -1.51 0.22 2.31; O 0.72 -2.29 1.44; Ga -2.85 0.77 -0.30; Ga 1.70 2.48 -0.41; O -0.70 1.90 2.40; O -0.60 -1.50 -2.97; O -2.56 0.50 -2.23", "imaginary_wavenumber_cm⁻¹": 1022}, "end": {"hydrogen_is": "a hydroxyl", "hydrogen": [{"nearest_O_Å": 0.971, "next_O_Å": 2.43, "between_those_O_Å": 2.95, "nearest_O's_metals": "Ga at 1.90 Å (4 O), In at 2.32 Å (6 O), In at 2.53 Å (6 O)", "Bader_charge_e": 0.59}]}, "end_over_the_start_eV": {"r²SCAN": 0.42, "HSE06": 0.43, "DD-PBE0": 0.43, "HISS": 0.45, "HSE06, relaxed": 0.44}, "barrier_eV": {"r²SCAN": 0.71, "HSE06": 0.78, "DD-PBE0": 0.81, "HISS": 0.99, "HSE06, relaxed": 0.79}, "barrier's_range_across_methods": {"eV": 0.28, "percent_of_their_mean": 34}, "zero-point_change_eV": -0.17, "rates": {"100 °C": {"prefactor_THz": 920.0, "log10_of_the_rate_per_second": {"r²SCAN": 5.3, "HSE06": 4.4, "DD-PBE0": 4.0, "HISS": 1.5, "HSE06, relaxed": 4.3}, "range_in_decades": 3.8, "H's_rate_over_D's": 5.1}, "250 °C": {"prefactor_THz": 190.0, "log10_of_the_rate_per_second": {"r²SCAN": 7.4, "HSE06": 6.7, "DD-PBE0": 6.4, "HISS": 4.7, "HSE06, relaxed": 6.7}, "range_in_decades": 2.7, "H's_rate_over_D's": 3.2}, "400 °C": {"prefactor_THz": 84.0, "log10_of_the_rate_per_second": {"r²SCAN": 8.6, "HSE06": 8.1, "DD-PBE0": 7.8, "HISS": 6.5, "HSE06, relaxed": 8.0}, "range_in_decades": 2.1, "H's_rate_over_D's": 2.5}}}]}, {"charge": "−1", "start": {"hydrogen_is": "H on metal", "hydrogen": [{"nearest_O_Å": 2.56, "its_metals": "Zn at 1.68 Å (3 O), Zn at 1.69 Å (3 O)", "Bader_charge_e": -0.46}]}, "search": "22 relaxations at neighbouring places, 15 NEBs and 19 saddles", "ionising": "It can give electrons to the conduction band, as it becomes a hydroxyl. In r²SCAN the lowest such way found has its top 1.09 eV over the start. That is only an upper bound, and has no rate, since the band lies well over its true edge at this k-point.", "hops": [{"hop": "H moves among the metals", "saddles_on_the_way": 2, "H_moves_Å": [2.69], "film's_change": {"furthest_move": "O by 1.61 Å", "move_over_0.5_Å": "2 O and 3 Zn", "bonds_broken": "1 Zn–O", "bonds_made": "2 Zn–O"}, "saddle": {"its_unstable_mode_moves_most": "H", "hydrogen": [{"nearest_O_Å": 2.446, "its_metals": "In at 1.95 Å (5 O)", "Bader_charge_e": -0.49}], "atoms_within_3.5_Å_of_the_moving_H_xyz": "H 0.00 0.00 0.00; In 0.20 0.32 1.91; Zn -1.61 -1.65 0.08; O -1.74 -0.50 1.64; Zn 0.51 2.55 -0.42; O 2.49 0.41 -0.77; In -2.52 1.10 0.29; O -0.06 2.42 1.44; O -1.38 2.38 -1.03; O 1.99 -0.80 2.06; Zn 2.82 -1.09 0.32; O -1.40 -2.00 -1.91; Ga 1.77 0.46 -2.56; O 1.11 2.23 -2.35; O 0.16 0.20 -3.46; O -3.41 -0.67 -0.40", "imaginary_wavenumber_cm⁻¹": 130}, "end": {"hydrogen_is": "H on metal", "hydrogen": [{"nearest_O_Å": 2.438, "its_metals": "Zn at 1.77 Å (4 O), In at 1.90 Å (5 O)", "Bader_charge_e": -0.46}]}, "end_over_the_start_eV": {"r²SCAN": 0.29, "HSE06": 0.3, "DD-PBE0": 0.31, "HISS": 0.39, "HSE06, relaxed": 0.31}, "barrier_eV": {"r²SCAN": 0.48, "HSE06": 0.46, "DD-PBE0": 0.47, "HISS": 0.56, "HSE06, relaxed": 0.46}, "barrier's_range_across_methods": {"eV": 0.1, "percent_of_their_mean": 20}, "zero-point_change_eV": -0.08, "rates": {"100 °C": {"prefactor_THz": 54.0, "log10_of_the_rate_per_second": {"r²SCAN": 7.3, "HSE06": 7.5, "DD-PBE0": 7.4, "HISS": 6.2, "HSE06, relaxed": 7.5}, "range_in_decades": 1.3, "H's_rate_over_D's": 1.6}, "250 °C": {"prefactor_THz": 34.0, "log10_of_the_rate_per_second": {"r²SCAN": 8.9, "HSE06": 9.1, "DD-PBE0": 9.0, "HISS": 8.1, "HSE06, relaxed": 9.1}, "range_in_decades": 1.0, "H's_rate_over_D's": 1.4}, "400 °C": {"prefactor_THz": 27.0, "log10_of_the_rate_per_second": {"r²SCAN": 9.9, "HSE06": 10.0, "DD-PBE0": 9.9, "HISS": 9.2, "HSE06, relaxed": 10.0}, "range_in_decades": 0.7, "H's_rate_over_D's": 1.2}}}, {"hop": "H moves among the metals", "saddles_on_the_way": 1, "H_moves_Å": [4.32], "film's_change": {"furthest_move": "Zn by 1.35 Å", "move_over_0.5_Å": "3 Zn and 1 O", "bonds_broken": "2 Zn–O", "bonds_made": "2 Ga–O and 1 Zn–O"}, "saddle": {"its_unstable_mode_moves_most": "H", "hydrogen": [{"nearest_O_Å": 2.413, "its_metals": "Zn at 1.60 Å (4 O), In at 2.29 Å (5 O)", "Bader_charge_e": -0.43}], "atoms_within_3.5_Å_of_the_moving_H_xyz": "H 0.00 0.00 0.00; Zn -1.34 0.08 -0.86; In 0.12 2.12 0.86; O 1.91 0.99 1.10; O -0.66 2.15 -1.05; O 0.23 -2.04 1.40; Zn 2.57 0.54 -0.69; O -0.50 1.01 2.55; O -2.17 -1.71 -0.39; In 1.05 -0.51 2.61; In 1.79 -2.42 0.09; Ga -1.61 -2.31 1.24; O 0.69 -2.53 -1.71; O -1.47 -0.40 -2.83; Zn -1.35 -2.34 -2.05", "imaginary_wavenumber_cm⁻¹": 144}, "end": {"hydrogen_is": "H on metal", "hydrogen": [{"nearest_O_Å": 2.567, "its_metals": "Zn at 1.59 Å (3 O), Zn at 1.76 Å (3 O)", "Bader_charge_e": -0.42}]}, "end_over_the_start_eV": {"r²SCAN": -0.36, "HSE06": -0.31, "DD-PBE0": -0.29, "HISS": -0.19, "HSE06, relaxed": -0.32}, "barrier_eV": {"r²SCAN": 0.6, "HSE06": 0.66, "DD-PBE0": 0.67, "HISS": 0.79, "HSE06, relaxed": 0.66}, "barrier's_range_across_methods": {"eV": 0.19, "percent_of_their_mean": 28}, "zero-point_change_eV": -0.06, "rates": {"100 °C": {"prefactor_THz": 33.0, "log10_of_the_rate_per_second": {"HSE06": 4.6, "DD-PBE0": 4.4, "HISS": 2.9, "HSE06, relaxed": 4.6}, "range_in_decades": 1.7, "H's_rate_over_D's": 1.2}, "250 °C": {"prefactor_THz": 27.0, "log10_of_the_rate_per_second": {"HSE06": 7.1, "DD-PBE0": 6.9, "HISS": 5.9, "HSE06, relaxed": 7.1}, "range_in_decades": 1.2, "H's_rate_over_D's": 1.2}, "400 °C": {"prefactor_THz": 24.0, "log10_of_the_rate_per_second": {"HSE06": 8.4, "DD-PBE0": 8.3, "HISS": 7.5, "HSE06, relaxed": 8.4}, "range_in_decades": 0.9, "H's_rate_over_D's": 1.2}}, "notes": ["At the saddle, in r²SCAN, the highest filled level lies over the conduction edge or within 0.3 eV of it, so in a larger cell the band may take its electrons."]}]}], "note_on_the_runs": "A run of rough relaxations has up to four, with the time of all and the steps of the longest.", "run_times": ["rough r²SCAN relaxations of a search, in our DFT code, 11 runs (172 atoms): 90 to 710 s each on 8 vCPUs (AMD EPYC).", "rough r²SCAN bands, with their saddles and descents, in our DFT code, 50 runs (172 atoms): 108 to 2,989 s each on 8 vCPUs (AMD EPYC, Intel Xeon).", "r²SCAN saddle search and single point, in our DFT code, 6 runs (172 atoms): 244 to 972 s each on 8 vCPUs (AMD EPYC).", "single points in HSE06, DD-PBE0, HISS, with the search for lower states, in our DFT code, 10 runs (172 atoms): 38 to 102 s each on one H200.", "HSE06 saddle search and single point, in our DFT code, 5 runs (172 atoms): 28 to 38 s each on one H200.", "r²SCAN relaxation and single point, in our DFT code, 5 runs (172 atoms): 228 to 315 s each on 8 vCPUs (AMD EPYC).", "HSE06 relaxation and single point, in our DFT code, 4 runs (172 atoms): 25 to 29 s each on one H200.", "the whole cell's rough r²SCAN force constants, by finite differences, in our DFT code, 7 runs (172 atoms): 185 to 215 s each on one H200.", "HSE06 relaxation and single point, in our DFT code (172 atoms): 27 s on one H100."]}